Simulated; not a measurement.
{"series": "Ions by the loss of iPr from Ga(iPr)ₙ, in the gas", "what_changes": "the number of iPr ligands, n", "about": "These values are gathered from the members' own records, and the series may have further members that aren't given here. A pair of members is compared in the methods that have both. The methods disagree on it if two put it in opposite orders, each by more than any stated margin, and it's otherwise too close to tell if one is within that margin. Signs are counted likewise. A percentage is null where the mean size is within the margin. Agreement between methods doesn't show that they're right.", "quantities": [{"quantity": "the threshold at 0 K of dissociative attachment, with the electron on what is lost, in eV", "methods_and_checks": ["A threshold is the least energy that an electron has to bring for the parts at rest, with no barrier or resonance calculated, and a negative one means that the step gives out energy. Single points in PySCF, in a triple-zeta basis with diffuse functions (quadruple zeta for CCSD(T)), on ωB97X-D3(BJ) structures, with a shared spin–orbit shift and, unless the value is vertical, zero-point energy. A member may never have been made. Each ion has the lowest form that any start reached. Other isomers weren't searched for, and may lie lower. Thresholds of attachment aren't checked against measurements."], "members": [{"member": "e⁻ + Ga(iPr) → Ga + iPr⁻", "ωB97M-V": 2.5, "PBE0-D3(BJ)": 2.54, "r²SCAN-D4": 2.43, "B2GP-PLYP-D3(BJ)": 2.6, "CCSD(T)": 2.5}, {"member": "e⁻ + Ga(iPr)2 → Ga(iPr) + iPr⁻", "ωB97M-V": 1.32, "PBE0-D3(BJ)": 1.48, "r²SCAN-D4": 1.5, "B2GP-PLYP-D3(BJ)": 1.43, "CCSD(T)": 1.34}, {"member": "e⁻ + Ga(iPr)3 → Ga(iPr)2 + iPr⁻", "ωB97M-V": 3.05, "PBE0-D3(BJ)": 3.01, "r²SCAN-D4": 2.88, "B2GP-PLYP-D3(BJ)": 3.1}], "agreement": {"margin": 0.05, "all methods": {"on_each_member's_sign": {"agree": 3, "disagree": 0}, "on_each_pair's_order": {"agree": 3, "disagree": 0}}, "PBE0-D3(BJ) against ωB97M-V": {"on_each_member's_sign": {"agree": 3, "disagree": 0}, "on_each_pair's_order": {"agree": 3, "disagree": 0}, "mean_difference": 0.0533, "mean_absolute_difference_as_percent_of_the_mean_size": 3.5, "mean_absolute_difference_in_changes_between_members_as_percent_of_their_mean_size": 11.6}, "r²SCAN-D4 against ωB97M-V": {"on_each_member's_sign": {"agree": 3, "disagree": 0}, "on_each_pair's_order": {"agree": 3, "disagree": 0}, "mean_difference": -0.02, "mean_absolute_difference_as_percent_of_the_mean_size": 6.1, "mean_absolute_difference_in_changes_between_members_as_percent_of_their_mean_size": 20.2}, "B2GP-PLYP-D3(BJ) against ωB97M-V": {"on_each_member's_sign": {"agree": 3, "disagree": 0}, "on_each_pair's_order": {"agree": 3, "disagree": 0}, "mean_difference": 0.0867, "mean_absolute_difference_as_percent_of_the_mean_size": 3.8, "mean_absolute_difference_in_changes_between_members_as_percent_of_their_mean_size": 3.5}, "CCSD(T) against ωB97M-V": {"on_each_member's_sign": {"agree": 2, "disagree": 0}, "on_each_pair's_order": {"agree": 1, "disagree": 0}, "mean_difference": 0.01, "mean_absolute_difference_as_percent_of_the_mean_size": 0.5, "mean_absolute_difference_in_changes_between_members_as_percent_of_their_mean_size": 1.7}}}, {"quantity": "the threshold at 0 K of dissociative ionisation, in eV", "methods_and_checks": ["A threshold is the least energy that an electron has to bring for the parts at rest, with no barrier or resonance calculated, and a negative one means that the step gives out energy. Single points in PySCF, in a triple-zeta basis with diffuse functions (quadruple zeta for CCSD(T)), on ωB97X-D3(BJ) structures, with a shared spin–orbit shift and, unless the value is vertical, zero-point energy. A member may never have been made. Each ion has the lowest form that any start reached. Other isomers weren't searched for, and may lie lower. The check that follows covers only the members that are marked as within it. On 16 measured thresholds of dissociative ionisation (of halomethanes, three hydrides and three carbonyls), ωB97M-V is off by a mean of 0.25 eV (2.1%), which passes the limit of 3% that was set beforehand, as do its trends."], "members": [{"member": "e⁻ + Ga(iPr) → Ga⁺ + iPr + 2 e⁻", "ωB97M-V": 8.12, "PBE0-D3(BJ)": 8.17, "r²SCAN-D4": 8.17, "B2GP-PLYP-D3(BJ)": 8.2, "CCSD(T)": 8.25}, {"member": "e⁻ + Ga(iPr)2 → Ga(iPr)⁺ + iPr + 2 e⁻", "ωB97M-V": 8.07, "PBE0-D3(BJ)": 7.99, "r²SCAN-D4": 7.97, "B2GP-PLYP-D3(BJ)": 8.09, "CCSD(T)": 8.27}, {"member": "e⁻ + Ga(iPr)3 → Ga(iPr)2⁺ + iPr + 2 e⁻", "ωB97M-V": 8.41, "PBE0-D3(BJ)": 8.23, "r²SCAN-D4": 8.17, "B2GP-PLYP-D3(BJ)": 8.37}], "agreement": {"margin": 0.05, "all methods": {"on_each_member's_sign": {"agree": 3, "disagree": 0}, "on_each_pair's_order": {"agree": 1, "disagree": 0, "too_close_to_tell": 2}}, "PBE0-D3(BJ) against ωB97M-V": {"on_each_member's_sign": {"agree": 3, "disagree": 0}, "on_each_pair's_order": {"agree": 2, "disagree": 0, "too_close_to_tell": 1}, "mean_difference": -0.07, "mean_absolute_difference_as_percent_of_the_mean_size": 1.3, "mean_absolute_difference_in_changes_between_members_as_percent_of_their_mean_size": 67.6}, "r²SCAN-D4 against ωB97M-V": {"on_each_member's_sign": {"agree": 3, "disagree": 0}, "on_each_pair's_order": {"agree": 1, "disagree": 0, "too_close_to_tell": 2}, "mean_difference": -0.0967, "mean_absolute_difference_as_percent_of_the_mean_size": 1.6, "mean_absolute_difference_in_changes_between_members_as_percent_of_their_mean_size": 85.3}, "B2GP-PLYP-D3(BJ) against ωB97M-V": {"on_each_member's_sign": {"agree": 3, "disagree": 0}, "on_each_pair's_order": {"agree": 2, "disagree": 0, "too_close_to_tell": 1}, "mean_difference": 0.02, "mean_absolute_difference_as_percent_of_the_mean_size": 0.6, "mean_absolute_difference_in_changes_between_members_as_percent_of_their_mean_size": 35.3}, "CCSD(T) against ωB97M-V": {"on_each_member's_sign": {"agree": 2, "disagree": 0}, "on_each_pair's_order": {"agree": 0, "disagree": 0, "too_close_to_tell": 1}, "mean_difference": 0.165, "mean_absolute_difference_as_percent_of_the_mean_size": 2.0, "mean_absolute_difference_in_changes_between_members_as_percent_of_their_mean_size": null}}}, {"quantity": "the threshold at 0 K of dissociative attachment, with the electron on what remains, in eV", "methods_and_checks": ["A threshold is the least energy that an electron has to bring for the parts at rest, with no barrier or resonance calculated, and a negative one means that the step gives out energy. Single points in PySCF, in a triple-zeta basis with diffuse functions (quadruple zeta for CCSD(T)), on ωB97X-D3(BJ) structures, with a shared spin–orbit shift and, unless the value is vertical, zero-point energy. A member may never have been made. Each ion has the lowest form that any start reached. Other isomers weren't searched for, and may lie lower. Thresholds of attachment aren't checked against measurements."], "members": [{"member": "e⁻ + Ga(iPr) → Ga⁻ + iPr", "note": "One determinant may give only part of the spin–orbit lowering of the free Ga⁻, so thresholds that produce it may be too high.", "ωB97M-V": 2.03, "PBE0-D3(BJ)": 1.8, "r²SCAN-D4": 1.59, "B2GP-PLYP-D3(BJ)": 2.08, "CCSD(T)": 2.02}, {"member": "e⁻ + Ga(iPr)3 → Ga(iPr)2⁻ + iPr", "ωB97M-V": 1.63, "PBE0-D3(BJ)": 1.59, "r²SCAN-D4": 1.42, "B2GP-PLYP-D3(BJ)": 1.69}], "agreement": {"margin": 0.05, "all methods": {"on_each_member's_sign": {"agree": 2, "disagree": 0}, "on_each_pair's_order": {"agree": 1, "disagree": 0}}, "PBE0-D3(BJ) against ωB97M-V": {"on_each_member's_sign": {"agree": 2, "disagree": 0}, "on_each_pair's_order": {"agree": 1, "disagree": 0}, "mean_difference": -0.135, "mean_absolute_difference_as_percent_of_the_mean_size": 7.4, "mean_absolute_difference_in_changes_between_members_as_percent_of_their_mean_size": 47.5}, "r²SCAN-D4 against ωB97M-V": {"on_each_member's_sign": {"agree": 2, "disagree": 0}, "on_each_pair's_order": {"agree": 1, "disagree": 0}, "mean_difference": -0.325, "mean_absolute_difference_as_percent_of_the_mean_size": 17.8, "mean_absolute_difference_in_changes_between_members_as_percent_of_their_mean_size": 57.5}, "B2GP-PLYP-D3(BJ) against ωB97M-V": {"on_each_member's_sign": {"agree": 2, "disagree": 0}, "on_each_pair's_order": {"agree": 1, "disagree": 0}, "mean_difference": 0.055, "mean_absolute_difference_as_percent_of_the_mean_size": 3.0, "mean_absolute_difference_in_changes_between_members_as_percent_of_their_mean_size": 2.5}}}]}